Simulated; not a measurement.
{"formula": "GaVO2", "space_group": "C2/m", "property": "relaxed structure and formation energy", "method": {"name": "r²SCAN+U (U = 1 eV on V)", "program": "dft", "known_error": "On oxides and halides with a U in our tests, it missed measured formation enthalpies by 0.03 eV per atom and volumes by 1% on average. Its competing phases and elements may have used one too. Put on one zero, their energies agreed within 0.13 meV per atom in nine of ten, but about one magnetic run in fifty ended in another state."}, "notes": ["A learned potential took the relaxation's first steps, and DFT finished it. No distortion of lower symmetry was looked for, except any that an order of spins or orbitals brings, so the crystal may be unstable against one.", "The hull is built from a list of measured and predicted phases of these elements, in the same method. Most of those were relaxed by a learned potential and then loosely by DFT, which in a few left the potential's cell as it was.", "The energies of the metals with a U, and of O₂, F₂ and Cl₂, each have a shift that is fitted to measured formation enthalpies.", "The states at the Fermi level are averaged over about 0.1 eV.", "The formation energy is relative to α-Ga, V's fitted energy and O₂'s fitted energy.", "Our list of phases has no other structure of this formula, so none was compared.", "r²SCAN+U can choose the wrong magnetic order, or give one to a crystal that really has none.", "With a U, an order of the d orbitals can distort a crystal far more than it really does."], "caution": "Some of these results are doubtful; see the notes after them.", "structure": {"cell": {"a": 5.069, "b": 2.898, "c": 6.461, "beta": 104.19}, "sites": [["Ga", "2a", 0, 0, 0], ["V", "2d", 0, 0.5, 0.5], ["O", "4i", 0.1063, 0, 0.326]], "relaxed_in": "r²SCAN+U (U = 1 eV on V)", "before_relaxation": {"source": "a calculated one from the Alexandria database", "space_group": "R-3m", "cell": {"a": 3.006, "c": 19.068}, "sites": [["Ga", "3a", 0, 0, 0], ["V", "3b", 0, 0, 0.5], ["O", "6c", 0, 0, 0.1097]]}}, "values": {"formation_energy_eV_per_atom": -1.893, "energy_above_hull_meV_per_atom": 179, "band_gap_eV": 0.0, "states_at_fermi_level_per_eV_per_atom": 0.06, "unenhanced_sommerfeld_coefficient_mJ_per_K2_per_mol_of_atoms": 0.13, "density_g_per_cm3": 5.51, "volume_Å3_per_atom": 11.5, "magnetic_order": "antiferromagnetic", "kind_of_order_is_decided_in_this_method": true, "net_moment_μB_per_formula_unit": 0.0, "dimensions_of_bonding": 3, "is_polar": false, "nearest_neighbours_Å": {"V–O": 1.99, "Ga–O": 2.04}, "neighbours": {"Ga": "2 O at 2.04 Å (180° apart)", "V": "6 O (4 at 1.99 and 2 at 2.04 Å) [VO₆ octahedron, angles 86 to 94°]", "O": "3 V (2 at 1.99 and 1 at 2.04 Å) and 1 Ga at 2.04 Å"}, "shortest_distances_of_other_pairs_Å": {"Ga–Ga": 2.9, "V–V": 2.9, "Ga–V": 3.54}, "lowest_mixture_of_other_formulas": [{"formula": "GaV2O4", "space_group": "I4_1/amd", "share_of_atoms": 0.875, "formation_energy_eV_per_atom": -2.368, "structure_is_by_analogy": true}, {"formula": "Ga", "share_of_atoms": 0.125}], "energy_above_that_mixture_meV_per_atom": 179}, "notes_on_the_results": {"notes": ["The crystal's relaxation began in space group R-3m with 4 atoms in the primitive cell, and didn't keep that symmetry.", "Through its 6 O, V shares edges with 6 V. That count leaves out Ga.", "Occupations of the d shells' natural orbitals, out of 1 for each spin, with U = 1 eV on V: V, majority 0.96, 0.93, 0.28, 0.24, 0.17 and minority 0.24, 0.22, 0.10, 0.09 × 2.", "The electrons with a U may settle in several states, and this is the lowest that a search found in this cell. The orbitals with a U have less symmetry than the starting structure, and the atoms were free to follow.", "Its electrons could fill whole bands, but these overlap the next by at least 0.71 eV.", "The crystal comes out as a metal with its U, which suits insulators: a U favours moments, and an order of charges or orbitals that would open a gap can be missed."]}, "run_times": {"relaxation_and_ground_state": ["The learned potential PET-OMat, first guess at the structure, which DFT may not use (4 atoms): 7 s on 4 vCPUs (AMD EPYC).", "r²SCAN+U single point, 14 runs: from 5 s (4 atoms, 722 k-points, light settings) to 19 s (8 atoms, 392 k-points, spin-polarised, light settings) on 4 vCPUs (AMD EPYC), summing to 2.2 min.", "r²SCAN+U single point, 6 runs (spin-polarised): from 10 s (16 atoms, 256 k-points, light settings) to 24 s (16 atoms, 400 k-points, light settings) on 16 vCPUs, summing to 82 s.", "r²SCAN+U search for the lowest filling of the orbitals, 2 runs (spin-polarised, light settings): 6 s (8 atoms, 30 k-points) and 11 s (4 atoms, 50 k-points) on 4 vCPUs (AMD EPYC).", "r²SCAN+U relaxation (4 atoms, 800 k-points, spin-polarised, 6 steps): 15 s on 4 vCPUs (AMD EPYC).", "r²SCAN+U relaxation, 2 runs (spin-polarised): 12 s (8 atoms, 450 k-points, 6 steps) and 15 s (4 atoms, 6,125 k-points, 4 steps) on 16 vCPUs (AMD EPYC).", "r²SCAN+U single point with band energies, 5 runs (8 atoms, 1,080 k-points, spin-polarised): from 9 s (bands at 13 k-points) to 30 s (bands at 1,121 k-points) on 16 vCPUs, summing to 1.7 min.", "Together these used 68 vCPU-minutes."]}}